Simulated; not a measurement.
{"formula": "EuCrTeO6", "space_group": "P-31c", "property": "band gap and magnetic moments under pressure", "method": {"name": "r²SCAN, from cells of slightly less and more volume with the shape and atoms relaxed, at 0 K", "program": "dft", "known_error": "In our tests of r²SCAN on nine mostly stiff crystals without moments, the gap's dE/d ln V was on average 1.0 eV from the measured one and its dE/dP 7 meV per GPa, though a soft crystal's error per GPa can be many times that, and those tests say nothing of a magnet's slopes."}, "notes": ["The slopes leave out spin–orbit coupling, which can change them.", "The remaining notes are on the crystal's structure and ground state.", "r²SCAN puts Eu's filled 4f levels too high, which narrows the gap of a compound of divalent Eu or closes it, and its volume can be 5% too small. It also binds trivalent Eu too weakly, by about 0.6 eV for each Eu atom beyond its usual error, in our test against measurement.", "Beside the open 4f shell of trivalent Ce, Eu or Yb, the gap in r²SCAN usually opens at the 4f levels, and was 4 to 8 times too narrow in our tests on five oxides.", "r²SCAN can choose the wrong magnetic order, or give one to a crystal that really has none."], "caution": "Some of these results are doubtful; see the notes after them.", "structure": {"cell": {"a": 5.128, "c": 10.121}, "sites": [["Eu", "2b", 0, 0, 0], ["Cr", "2c", "1/3", "2/3", 0.25], ["Te", "2d", "2/3", "1/3", 0.25], ["O", "12i", 0.0053, 0.3721, 0.6438]], "relaxed_in": "r²SCAN", "starting_structure": "a calculated one from the Materials Project"}, "values": {"gap_slope_with_pressure_meV_per_GPa": 9.0, "gap_slope_with_log_volume_eV": -1.17, "least_direct_gap_slope_with_log_volume_eV": -0.45, "log_moment_slope_with_log_volume": 0.09, "hydrostatic_bulk_modulus_GPa": 130}, "ground_state": {"method": "r²SCAN", "program": "dft", "energy_above_hull_meV_per_atom": 0, "band_gap_eV": 0.07, "band_gap_with_spin_orbit_eV": 0.07, "magnetic_order": "ferromagnetic", "kind_of_order_is_decided_in_this_method": false}, "notes_on_the_results": {"notes": ["With 1% less and more volume (steps of 0.01 in ln V), and the shape and atoms relaxed, in the same magnetic order, the pressure changes by +1.33 and −1.27 GPa, which is a bulk modulus of 130 GPa. Each 1% of volume changes a by 0.20% and c by 0.61%.", "The r²SCAN gap changes by +12 meV when squeezed and by −11 meV when stretched, so dE/d ln V is −1.17 eV and dE/dP is 9.0 meV per GPa.", "The least direct gap changes by +6 meV when squeezed and by −3 meV when stretched, so its dE/d ln V is −0.45 eV and its dE/dP is 3.5 meV per GPa. The two sides differ, so that slope is rough.", "The integral of the spin density's size, which is 1.03 μB per atom, changes by −0.08% when squeezed and by +0.09% when stretched, so d ln m/d ln V is 0.09. The net moment doesn't change.", "Its elastic constants didn't settle whether the structure is mechanically stable, and these results are for it with its symmetry kept.", "A slope of under 1 eV in the volume is within the method's error, so even its sign is unsure.", "The remaining notes are on the crystal's structure and ground state.", "Learned potentials relaxed some other structures of this formula and put them higher, and DFT didn't calculate them, so one may still be lower.", "Its Eu has a moment of about 6 μB, which marks it as trivalent, or nearly so. The real trivalent ion has no moment in its ground state, since its orbital moment, which is left out here, cancels its spin. r²SCAN also puts its one empty majority-spin 4f level at or just above the Fermi level, which closes any real gap or makes it far too narrow.", "The magnetic order is undecided, since the lowest states are too close to rank with confidence.", "A distortion to a lower symmetry strains the crystal by up to 0.3%, which is averaged out in the structure that is given."]}, "run_times": {"this_property": ["r²SCAN relaxation in a fixed cell, 7 runs (18 atoms, 384 k-points, spin-polarised): from 43 s (1 step) to 6.2 min (5 steps) on 16 vCPUs (AMD EPYC), summing to 15 min.", "r²SCAN single point with band energies, 3 runs (18 atoms, 384 k-points, spin-polarised): from 66 s to 68 s (both of those: bands at 287 k-points) on 16 vCPUs (AMD EPYC), summing to 3.4 min.", "Together these used 4.9 vCPU-hours."]}}